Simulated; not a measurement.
{"formula": "ScAu4Zn2Al", "space_group": "R-3m", "property": "Bader charges", "method": {"name": "r²SCAN, with Bader's analysis of the density", "program": "our DFT code", "known_error": "In our tests on over 100 crystals, our DFT code's and VASP's mean charges of an element differed by 0.01 e in the median, and by about 0.3 e at most, in perchlorates, where our DFT code's match a calculation with all the electrons."}, "notes": ["Sites are numbered by element in the order of the structure's list, and are given only where an element's atoms differ by 0.05 e or more.", "A Bader charge is not an oxidation state: in a salt it's usually smaller, and in an alloy it also counts how the atoms share the space.", "Our own script averages the atoms' charges, and gives any maximum of the density on a bond between two like atoms of a non-metal or metalloid to those atoms.", "Electrons between the atoms, as in an electride, count as an atom's unless the density has a maximum there.", "The values leave out spin–orbit coupling."], "structure": {"cell": {"a": 4.48, "c": 23.123}, "sites": [["Sc", "3a", 0, 0, 0], ["Au", "6c", 0, 0, 0.1291], ["Au", "6c", 0, 0, 0.3869], ["Zn", "6c", 0, 0, 0.2553], ["Al", "3b", 0, 0, 0.5]], "relaxed_in": "r²SCAN", "starting_structure": "a calculated one from the Alexandria database"}, "values": {"mean_charges_e": {"Sc": 1.68, "Au": -1.13, "Zn": 0.47, "Al": 1.91}, "charges_of_unlike_sites_e": {"Au1": -1.06, "Au2": -1.2}, "mean_basin_volumes_Å3": {"Sc": 10.6, "Au": 22.9, "Zn": 12.6, "Al": 6.7}}, "ground_state": {"method": "r²SCAN", "program": "our DFT code", "energy_above_hull_meV_per_atom": 74, "magnetic_order": "none"}, "run_times": {"this_property": ["Our DFT code, r²SCAN single point with Bader charges (8 atoms, 864 k-points): 24 s on 4 vCPUs (AMD EPYC)."]}}